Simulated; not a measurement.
{"formula": "Bi2S3", "space_group": "Pnma", "property": "a calculation that gave no result", "of": "an insulator's gap by self-consistent GW, with excitons in the screening", "method": {"name": "QSGW with the vertex, starting from the crystal as relaxed in r²SCAN+rVV10", "program": "our DFT code", "in_general": "Quasiparticle self-consistent GW, with a vertex that adds the attraction between electrons and holes to its screening, and so removes most of plain QSGW's excess. A like method missed measured gaps by 0.3 eV on average over 101 crystals (Großmann and colleagues, 2025). Spin–orbit coupling and phonons, which both narrow gaps, are left out. Our DFT code calculates the first step and VASP the further cycles. Our own scripts extrapolate the first step in plane waves and k-points, add the cycles' change, corrected for their coarse mesh, and interpolate onto denser bands."}, "notes": ["Its times may leave out other runs that it had begun."], "structure": {"cell": {"a": 11.361, "b": 3.987, "c": 11.076}, "sites": [["Bi", "4c", 0.0132, 0.25, 0.1742], ["Bi", "4c", 0.3393, 0.25, 0.9672], ["S", "4c", 0.0491, 0.25, 0.6286], ["S", "4c", 0.2141, 0.25, 0.3067], ["S", "4c", 0.3784, 0.25, 0.5573]], "relaxed_in": "r²SCAN+rVV10", "starting_structure": "a measured one from the Crystallography Open Database"}, "notes_on_the_results": {"notes": ["The GW run didn't finish."]}, "run_times": {"this_calculation": ["Our DFT code, G₀W₀@HSE06 quasiparticle energies with their ground state, unfinished (20 atoms, 4 k-points, 100 eV screening cutoff): 6.7 h on 4 vCPUs (AMD EPYC)."]}}